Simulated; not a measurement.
{"title": "Infrared bands before and after a step. Ge₂H₆(g) → GeH₃* + GeH₃*, at the two atoms of one dimer (bare Ge and bare Ge) on otherwise H-covered Ge(001)-2×1", "sort": "dissociative adsorption", "process": "epitaxy on Ge from the vapour, or its doping, pretreatment or contamination", "equation": "Ge₂H₆(g) → GeH₃* + GeH₃*", "surface": "H-covered Ge(001)-2×1: rows of dimers, eight to a cell. Each dangling bond bears H, except at the reacting site. The site is the two atoms of one dimer (Ge and Ge), which are bare. What it costs to uncover a site isn't counted. In the equation, * marks a group on the surface.", "molecules": ["digermane"], "series": [{"series": "dissociative adsorption, as the crystal changes (reaction: Ge₂H₆(g) → GeH₃* + GeH₃*; face: (001)-2×1; cover of the other sites: H; site: the two atoms of one dimer)", "what_changes": "the crystal", "here": "Ge, at the two atoms of one dimer (bare Ge and bare Ge)"}, {"series": "dissociative adsorption, as the reaction changes (crystal: Ge; face: (001)-2×1; cover of the other sites: H; at the two atoms of one dimer (bare Ge and bare Ge))", "what_changes": "the reaction", "here": "Ge₂H₆(g) → GeH₃* + GeH₃*"}, {"series": "dissociative adsorption, as the crystal changes (reaction: Ge₂H₆(g) → GeH₃* + GeH₃*; face: (001)-2×1; cover of the other sites: H; strain: that of growth on Ge; at the two atoms of one dimer (bare Ge and bare Ge))", "what_changes": "the crystal", "here": "Ge"}, {"series": "dissociative adsorption, as the face changes (reaction: Ge₂H₆(g) → GeH₃* + GeH₃*; crystal: Ge; cover of the other sites: H)", "what_changes": "the face", "here": "(001)-2×1, at the two atoms of one dimer (bare Ge and bare Ge)"}, {"series": "dissociative adsorption, as the cover of the other sites changes (reaction: Ge₂H₆(g) → GeH₃* + GeH₃*; crystal: Ge; face: (001)-2×1; at the two atoms of one dimer (bare Ge and bare Ge))", "what_changes": "the cover of the other sites", "here": "H"}, {"series": "dissociative adsorption, as the site's atoms change (reaction: Ge₂H₆(g) → GeH₃* + GeH₃*; crystal: Ge; face: (001)-2×1; cover of the other sites: H; site: the two atoms of one dimer)", "what_changes": "the site's atoms", "here": "at the two atoms of one dimer (bare Ge and bare Ge)"}], "method": {"structures": "The slab has 7 atomic layers, and was built at the bulk's r²SCAN+rVV10 lattice constants. Its lowest two layers are held, as is the underside's ending of H. The top's reconstruction and cover were chosen, and weren't tested against others. A learned potential (or in a few steps a rule) proposed the step's product, and r²SCAN+rVV10 in our DFT code relaxed it and the surface before the step. Lower forms may exist. The periodic cell is 16.00 by 16.00 Å at 90°, with about 10 Å of vacuum along z. For this record each method relaxed all but the 64 held atoms again, in that same cell, by our quasi-Newton optimiser on VASP's forces, to 0.015 eV/Å unless a doubt says otherwise.", "dft": "Plane-wave PAW DFT in VASP 6.6.1, with a cutoff of 520 eV, the single k-point (0.25, 0.25), Gaussian smearing of 0.02 eV, a dipole correction, and no spin unless a note says so. The slab's Ge has no semicore shells, but for some or all of the atoms that move. A value is r²SCAN+rVV10's unless it names another method.", "vibrations": "Each method's force constants are from central differences of its forces, at ±0.03 Å, or ±0.015 Å for an H on C, N, O, F or another H. Only the atoms whose positions are listed move: the added and the reacting groups, some other groups whose bond to H the step stretches, shortens or turns, and some of the atoms that hold them. The others are held in place, and atoms that a translation of the slab relates share their constants.", "bands": "A band gathers nearby modes with one assignment, and gives their summed intensity and their mean wavenumber, weighted by the intensities of r²SCAN+rVV10's modes. Another method's modes, and those with every moving H replaced by D, are matched by overlap, and left out where that is poor. Modes under 300 cm⁻¹ aren't given, nor the slab's own, nor most that are dark because like groups move out of phase. A band's coupling is the kinetic energy that the held neighbours would have as free masses, as a share of its own. It's stated from 4%, where the band is less sure, and the band is left out from 8%, or from 30% for a ligand's own motion. Some that are given still lie among the slab's own phonons, and would mix with them.", "assignments": "Our code makes the assignments, by each bond's share of the potential energy and the bends' kinetic energies. Shares are rough for bends, and for bonds in a ring or a bridge, so a name with a share under half is unsure too. “On” lists a group's bonded neighbours, and a dash says nothing of a bond's order. Symmetric and antisymmetric compare a bridge's bonds to like atoms, and otherwise the like bonds of the atom that is named first. A force constant is the Cartesian one between the bond's two atoms, along the bond, and not a valence one.", "intensities": "An intensity is the usual double-harmonic one, per mole of cells, for only the named directions of the field. The normal one is from the slope of the whole cell's dipole, so it includes the slab's screening, and is that for a field in the vacuum. That slope is found from the forces in fields of ±0.1 V/Å. The in-plane one sums both directions, from PBEsol's Born charges by perturbation theory, with no dipole correction. These are rough on so few k-points, and what their sum misses zero by is taken off the slab's own heavy atoms. ", "anharmonicity": "“With anharmonicity” is an estimate for stretches of H, which takes each bond as a Morse oscillator whose exponent is from DFT's forces at ±0.06 Å, with one exponent for all of a carbon's H. It's rough for hydrogen-bonded groups."}, "known_errors": ["Against 31 measured bands of groups on semiconductors, r²SCAN+rVV10's wavenumbers (with anharmonicity for stretches of H, and otherwise harmonic) are a median 0.6% off, or 12 cm⁻¹, with 12 too high. 30 are within 6%, and the worst is 7% off. Of 23 differences of 20 cm⁻¹ or more between like bands, 23 have the right sign, and their median error is 30%. That passed our marks, which were a median of 2.5%, nine in ten within 6%, four signs in five, and differences to 50%.", "Intensities weren't checked on surfaces. In 21 measured bands of 8 small gases, r²SCAN+rVV10's are a median 18% off, and lie between 0.7 and 1.6 times the measured ones, which are themselves unsure by 10 to 20%.", "On 10 structures, letting one more shell of atoms move moved the bands above 1200 cm⁻¹ by a median of under 0.1% (at most 0.9%), and moved or split the lower ones by a median 0.7% (at most 7.4%). The former's intensities of over 10 km/mol changed by a median of under 1% (at most 87%).", "On 10 structures, a cutoff of 800 eV with finer grids (or on a metal a finer k-mesh and semicore shells) moved the bands above 1200 cm⁻¹ by a median 0.4% (at most 0.9%), and moved or split the lower ones by a median 0.2% (at most 2.1%). The former's intensities of over 10 km/mol changed by a median 3% (at most 25%).", "Wavenumbers are unscaled, and are for this one structure at rest, with its periodic images moving in phase. Overtones, Fermi resonances, line widths, temperature, other conformers and sites, and coupling to groups that are held are all left out."], "after_the_step": {"moving_atoms": "Ge₄H₆", "modes_given": "16 of 30", "bands": [{"assignment": "antisymmetric Ge–H stretch of GeH₃ on Ge", "at": "Ge159 Ge160", "modes": 4, "harmonic_per_cm": {"r²SCAN+rVV10": 2140, "rev-vdW-DF2": 2064, "PBEsol": 2082}, "range_per_cm": [2135, 2144], "with_anharmonicity_per_cm": 2062, "harmonic_with_D_per_cm": 1526, "bond_Å": {"r²SCAN+rVV10": 1.53, "rev-vdW-DF2": 1.542, "PBEsol": 1.537}, "force_constant_eV_per_Å2": 15.7}, {"assignment": "symmetric Ge–H stretch of GeH₃ on Ge", "at": "Ge159 Ge160", "modes": 2, "harmonic_per_cm": {"r²SCAN+rVV10": 2117, "rev-vdW-DF2": 2036, "PBEsol": 2055}, "with_anharmonicity_per_cm": 2039, "harmonic_with_D_per_cm": 1501, "bond_Å": {"r²SCAN+rVV10": 1.53, "rev-vdW-DF2": 1.542, "PBEsol": 1.537}, "force_constant_eV_per_Å2": 15.7}, {"assignment": "antisymmetric deformation of GeH₃ on Ge", "at": "Ge159 Ge160", "modes": 4, "harmonic_per_cm": {"r²SCAN+rVV10": 877, "rev-vdW-DF2": 845, "PBEsol": 840}, "range_per_cm": [875, 880], "harmonic_with_D_per_cm": 623}, {"assignment": "umbrella of GeH₃ on Ge", "at": "Ge159 Ge160", "modes": 2, "harmonic_per_cm": {"r²SCAN+rVV10": 762, "rev-vdW-DF2": 733, "PBEsol": 725}, "range_per_cm": [756, 772], "by_field_per_cm": {"normal": 772, "in_plane": 756}, "harmonic_with_D_per_cm": 547}, {"assignment": "rock of GeH₃ on Ge", "at": "Ge159 Ge160", "modes": 4, "harmonic_per_cm": {"r²SCAN+rVV10": 450, "rev-vdW-DF2": 430, "PBEsol": 430}, "range_per_cm": [443, 456], "harmonic_with_D_per_cm": 330, "normal_intensity_km_per_mol": {"r²SCAN+rVV10": 0.4, "rev-vdW-DF2": 0.5, "PBEsol": 0.4}}], "agreement": "rev-vdW-DF2's wavenumbers lie a mean 3.9% below r²SCAN+rVV10's, and it agrees on the order of 2 of 2 pairs of bands 20 to 200 cm⁻¹ apart. PBEsol's wavenumbers lie a mean 3.8% below r²SCAN+rVV10's, and it agrees on the order of 2 of 2 pairs of bands 20 to 200 cm⁻¹ apart.", "positions_Å": "Ge11 8.75 8.00 14.13; Ge12 11.26 8.00 14.13; Ge159 12.12 7.96 16.39; Ge160 7.89 8.04 16.39; H161 8.13 6.69 17.08; H162 8.58 9.14 17.20; H163 6.38 8.32 16.37; H164 11.43 6.86 17.20; H165 13.62 7.68 16.36; H166 11.88 9.30 17.08"}, "difference_spectrum": {"about": "r²SCAN+rVV10's harmonic spectrum of the moving groups alone, after the step less before, for a field along the normal, with Gaussian lines 20 cm⁻¹ wide at half height. These are its largest peaks above 950 cm⁻¹ that come from the bands given, each as the km/mol of one line of the same height. A band that only shifts makes a loss beside a gain, though one of the two can be too low or too weak to be listed. Gases aren't included. Nor are any groups that were held, whose intensities can change by as much or more, as an adsorbate screens or turns them.", "peaks": [{"per_cm": 2118, "mostly": "symmetric Ge–H stretch of GeH₃ on Ge"}]}, "notes": ["No bands were calculated before the step, where the reacting site has only bare atoms."], "run_times": ["r²SCAN+rVV10 relaxation in VASP, after a rough warm-up in PBEsol (166 atoms): 3,270 s on 32 vCPUs (AMD EPYC).", "r²SCAN+rVV10 force constants and dipole derivatives by finite differences in VASP, after a rough warm-up in PBEsol, 3 runs (166 atoms): 9,952 to 18,418 s each on 32 vCPUs (AMD EPYC, Intel Xeon).", "r²SCAN+rVV10 forces in two fields along the normal in VASP, after a rough warm-up in PBEsol (166 atoms): 2,281 s on 32 vCPUs (AMD EPYC).", "rev-vdW-DF2 relaxation in VASP, after a rough warm-up in PBEsol (166 atoms): 3,589 s on 16 vCPUs (Intel Xeon).", "rev-vdW-DF2 force constants and dipole derivatives by finite differences in VASP, after a rough warm-up in PBEsol, 2 runs (166 atoms): 13,185 to 17,082 s each on 16 vCPUs (AMD EPYC).", "rev-vdW-DF2 forces in two fields along the normal in VASP, after a rough warm-up in PBEsol (166 atoms): 1,439 s on 16 vCPUs (AMD EPYC).", "PBEsol relaxation in VASP, after a rough warm-up in PBEsol (166 atoms): 1,110 s on 16 vCPUs (AMD EPYC).", "PBEsol force constants and dipole derivatives by finite differences in VASP, after a rough warm-up in PBEsol, 2 runs (166 atoms): 5,727 to 14,717 s each on 16 vCPUs (AMD EPYC).", "PBEsol Born charges by perturbation theory in VASP, after a rough warm-up in PBEsol (166 atoms): 6,709 s on 16 vCPUs (AMD EPYC).", "PBEsol forces in two fields along the normal in VASP, after a rough warm-up in PBEsol (166 atoms): 690 s on 16 vCPUs (AMD EPYC)."]}